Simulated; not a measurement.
{"formula": "SrPdAgSi2", "space_group": "I-4m2", "property": "relaxed structure and formation energy", "method": {"name": "r²SCAN", "program": "dft", "known_error": "On alloys and other crystals with few anions or none in our tests, it missed measured formation enthalpies by 0.05 eV per atom and volumes by 1.5% on average. Its competing phases and elements may have used any of our builds. Put on one zero, their energies agreed within 0.13 meV per atom in nine of ten, but about one magnetic run in fifty ended in another state."}, "notes": ["A learned potential took the relaxation's first steps, and DFT finished it. No distortion of lower symmetry was looked for, except any that an order of spins or orbitals brings, so the crystal may be unstable against one.", "The hull is built from a list of measured and predicted phases of these elements, in the same method. Most of those were relaxed by a learned potential and then loosely by DFT, which in a few left the potential's cell as it was.", "In our tests the cohesive energies of 22 transition metals missed by 0.4 eV per atom on average, and a compound carries its elements' errors in proportion.", "The states at the Fermi level are averaged over about 0.1 eV.", "The formation energy is relative to fcc Sr (ferromagnetic in r²SCAN, unlike the real metal; the moments lower that metal by about 8 meV per Sr atom), fcc Pd (ferromagnetic in r²SCAN, unlike the real metal; the moments lower that metal by about 10 meV per Pd atom), fcc Ag and diamond Si.", "Our list of phases has no other structure of this formula, so none was compared."], "values": {"formation_energy_eV_per_atom": -0.509, "energy_above_hull_meV_per_atom": 33, "cohesive_energy_eV_per_atom": 4.13, "band_gap_eV": 0.0, "states_at_fermi_level_per_eV_per_atom": 0.4, "unenhanced_sommerfeld_coefficient_mJ_per_K2_per_mol_of_atoms": 0.93, "density_g_per_cm3": 6.19, "volume_Å3_per_atom": 19.2, "magnetic_order": "none", "dimensions_of_bonding": 3, "is_polar": false, "nearest_neighbours_Å": {"Si–Si": 2.38, "Ag–Si": 2.55, "Pd–Si": 2.55, "Sr–Si": 3.31}, "neighbours": {"Sr": "8 Si at 3.31 Å, 4 Pd at 3.33 Å and 4 Ag at 3.33 Å [2 more Si at 3.84 Å]", "Pd": "4 Si at 2.55 Å, 4 Ag at 3.09 Å and 4 Sr at 3.33 Å", "Ag": "4 Si at 2.55 Å, 4 Pd at 3.09 Å and 4 Sr at 3.33 Å", "Si": "1 Si at 2.38 Å, 2 Pd at 2.55 Å, 2 Ag at 2.55 Å and 4 Sr at 3.31 Å [1 more Sr at 3.84 Å]"}, "lowest_mixture_of_other_formulas": [{"formula": "Sr2Pd3Si5", "space_group": "Ibam", "share_of_atoms": 0.4, "formation_energy_eV_per_atom": -0.656, "structure_is_from": "Alexandria"}, {"formula": "Sr2AgSi3", "space_group": "Fmmm", "share_of_atoms": 0.24, "formation_energy_eV_per_atom": -0.532, "structure_is_by_analogy": true}, {"formula": "SrPd2Si2", "space_group": "I4/mmm", "share_of_atoms": 0.2, "formation_energy_eV_per_atom": -0.763, "structure_is_from": "the Materials Project"}, {"formula": "Ag", "share_of_atoms": 0.16}], "energy_above_that_mixture_meV_per_atom": 33}, "structure": {"cell": {"a": 4.366, "c": 10.071}, "sites": [["Sr", "2a", 0, 0, 0], ["Pd", "2c", 0, 0.5, 0.25], ["Ag", "2d", 0, 0.5, 0.75], ["Si", "4e", 0, 0, 0.3816]], "relaxed_in": "r²SCAN", "before_relaxation": {"source": "a calculated one from the Open Quantum Materials Database", "space_group": "I-4m2", "cell": {"a": 4.372, "c": 10.063}, "sites": [["Sr", "2a", 0, 0, 0], ["Pd", "2c", 0, 0.5, 0.25], ["Ag", "2d", 0, 0.5, 0.75], ["Si", "4e", 0, 0, 0.3823]]}}, "notes_on_the_results": {"notes": ["No lower state came from starting with parallel or opposed spins."]}, "run_times": {"relaxation_and_ground_state": ["The learned potential PET-MAD, first guess at the structure, which DFT may not use (5 atoms): 13 s on 4 vCPUs (AMD EPYC).", "r²SCAN single point, 11 runs: from 7 s (5 atoms, 400 k-points, light settings) to 23 s (10 atoms, 216 k-points, spin-polarised, light settings) on 4 vCPUs (AMD EPYC), summing to 2.1 min.", "r²SCAN single point (10 atoms, 256 k-points, spin-polarised, light settings): 15 s on 16 vCPUs (AMD EPYC).", "r²SCAN relaxation (5 atoms, 400 k-points, 4 steps): 13 s on 4 vCPUs (AMD EPYC).", "r²SCAN single point with band energies (5 atoms, 512 k-points, bands at 199 k-points): 21 s on 4 vCPUs (AMD EPYC).", "Together these used 16 vCPU-minutes."]}}